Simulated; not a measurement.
{"subject": "Diffusion of N as an interstitial along the coincidence interface of Si-terminated CoSi2(111) with N-terminated wurtzite AlN(000-1)", "series": ["Interstitials diffusing along the coincidence interface of Si-terminated CoSi2(111) with N-terminated wurtzite AlN(000-1), in which the moving element changes", "Diffusion of N as an interstitial along interfaces of CoSi2 (fluorite), in which the liner or cap changes"], "method": "Plane-wave PAW r²SCAN, at a cutoff of 510 eV, with no spin–orbit coupling, zero-point energy, tunnelling or entropy. The periodic cell has 212 sites and one defect, 11.3 Å from its images. Its size is fixed, as are the atoms at its second interface, 12.4 Å away through the CoSi2 and 10.2 Å on the other side. The perfect crystal's cell has 96 sites, and meshes that are about as dense. A learned potential proposed the defect's forms and the hops between them, some of several atoms at once, from 4.5 Å into the CoSi2, where heights are negative, to 1.0 Å beyond the interface. The guest wasn't tried on the sites of the AlN or inside that, where it may lie lower. An optimiser of ours then relaxed on r²SCAN's forces the forms that might be lowest, and the forms and saddles of the lowest routes, aiming at 0.03 eV/Å, on 4 k-points and with a Gaussian smearing of 0.25 eV. Those runs had no spin. Hops in which atoms pass from site to site in a ring round the cell, or that take an antisite about half its width from the rest of the defect, were left out. Each relaxed hop was traced from end to end, in steps that move no atom by more than about 1 Å, so a short one may have no points but its ends and its top. No frequencies were calculated. Each energy is a single point on 25 k-points, with a search for lower electronic states, extrapolated from a smearing of 0.15 eV. There the program solves a few k-points and interpolates to the rest, and the search's trials take a coarser mesh. The other methods are such single points on r²SCAN's deciding structures, on 25 k-points, scaled to their own volume of CoSi2: PBEsol (480 eV, lengths × 0.9993) and RPBE (480 eV, lengths × 1.0144). Lengths, charges and moments are r²SCAN's. A route is a chain of hops that carries N on without end, at least partly along the named direction, and its migration barrier is its highest point over that defect's lowest form. Each migration barrier counts from the lowest state in its own cell, so where the interface binds the mover it can have a higher one than the crystal and still carry more.", "known_errors": "In random cases without a gap, a second search, twice as hard and on another potential, changed the easiest direction's value by 0.03 eV on average (2% of the mean value), and by over 0.1 eV in 4 of 32, and the other direction's by 0.02 eV on average (1% of the mean value), and by over 0.1 eV in 3 of 32. In tests, mostly of metals' grain boundaries, a new search in a cell of about twice the area changed the easiest direction's value by 0.15 eV on average (8% of the mean value), and by over 0.1 eV in 7 of 12, and the other direction's by 0.13 eV on average (6% of the mean value), and by over 0.1 eV in 3 of 11. One ordered boundary or interface at 0 K isn't a real one, which is more disordered and has many routes. ", "lab_check": "This sort missed its lab check, of activation energies along wires' interfaces. Differences between liners or caps were off by 0.39 eV, or 128% of their measured size. Real liners and caps are often amorphous, and ours are crystals.", "clean_interface": {"method": "r²SCAN", "surface_cells_of_wire_and_partner": [9, 13], "angle_between_their_shortest_lattice_vectors_deg": 13.9, "wire_strain_percent": 0, "partner_principal_strains_percent": [0.7, 0.7], "wire_thickness_A": 12.4, "partner_thickness_A": 10.2, "wire_atoms_in_a_full_layer": 27, "wire_atoms_added_at_the_interface": 0, "wires_outer_layers": [{"atoms": 27, "spacing_from_the_partners_first_layer_A": 2.49}], "pairs_across_the_interface": {"Co-Al": {"shortest_A": 2.85, "within_2.96_A": {"pairs_per_nm2": 0.9, "mean_A": 2.85}}, "Co-N": {"shortest_A": 2.1, "within_2.36_A": {"pairs_per_nm2": 2.7, "mean_A": 2.16}}, "Si-Al": {"shortest_A": 2.71, "within_2.78_A": {"pairs_per_nm2": 5.4, "mean_A": 2.74}}, "Si-N": {"shortest_A": 1.81, "within_2.18_A": {"pairs_per_nm2": 9.1, "mean_A": 1.85}}}, "a_layer_of_the_wire": "It has 3 planes, over which its values are means. The outermost plane is 1.77 Å from the partner's first layer.", "work_of_separation_J_m2": 3.28, "work_of_adhesion_against_a_perfect_face_J_m2": 3.28, "work_of_parting_one_layer_within_the_wire_J_m2": 2.78, "found_by": "learned potentials' searches over translations and the number of the wire's formula units, with the lowest forms relaxed in r²SCAN. The orientation and termination were chosen, and the interface was kept sharp."}, "doubts": ["Some of these results are doubtful; see the notes after them."], "at_the_interface": [{"defect": "N as an interstitial", "searched": {"PET-MAD": {"starts": 224, "forms": 150, "paths": 1071}, "r²SCAN": {"forms": 17, "paths": 15, "further_tops_looked_at": 22}}, "forms": [{"form": "A", "N": {"height_A": -1.29, "neighbours_A": {"Si": [1.79, 1.8, 1.88], "Co": [2.05]}, "next_atom_beyond_those_A": 2.77, "Voronoi_volume_A3": 10.1, "Bader_charge_e": -2.29, "moment_muB": -0.01}, "atoms_between_sites": ["Co", "N"], "over_the_lowest_form_eV": {"r²SCAN": 0.0}}, {"form": "B", "N": {"height_A": -1.22, "neighbours_A": {"Si": [1.76, 1.8], "Co": [1.99, 2.17]}, "next_atom_beyond_those_A": 2.64, "Voronoi_volume_A3": 10.3, "Bader_charge_e": -1.99}, "atoms_between_sites": ["N", "Si"], "host_atoms_well_off_their_sites": 1, "over_the_lowest_form_eV": {"r²SCAN": 0.44}}, {"form": "C", "N": {"height_A": -1.46, "neighbours_A": {"Si": [1.77, 1.78, 1.82], "Co": [1.94]}, "next_atom_beyond_those_A": 2.82, "Voronoi_volume_A3": 9.8, "Bader_charge_e": -2.26}, "atoms_between_sites": ["Co", "N"], "host_atoms_well_off_their_sites": 1, "over_the_lowest_form_eV": {"r²SCAN": 0.96}}, {"form": "D", "N": {"height_A": -1.44, "neighbours_A": {"Si": [1.78, 1.81, 1.82], "Co": [1.96]}, "next_atom_beyond_those_A": 2.75, "Voronoi_volume_A3": 10.1, "Bader_charge_e": -2.2, "moment_muB": -0.0}, "atoms_between_sites": ["Co", "N"], "host_atoms_well_off_their_sites": 1, "over_the_lowest_form_eV": {"r²SCAN": 1.25}}, {"form": "E", "N": {"height_A": -1.16, "neighbours_A": {"Si": [1.72, 1.73], "Co": [1.96, 2.21]}, "next_atom_beyond_those_A": 2.63, "Voronoi_volume_A3": 10.0, "Bader_charge_e": -2.09, "moment_muB": -0.0}, "atoms_between_sites": ["Co", "Co", "N"], "host_atoms_well_off_their_sites": 2, "over_the_lowest_form_eV": {"r²SCAN": 1.4}}, {"form": "F", "N": {"height_A": -1.22, "neighbours_A": {"Si": [1.74, 1.79, 1.89], "Co": [1.91]}, "next_atom_beyond_those_A": 2.78, "Voronoi_volume_A3": 9.7, "Bader_charge_e": -2.25}, "atoms_between_sites": ["Co", "N"], "host_atoms_well_off_their_sites": 1, "over_the_lowest_form_eV": {"r²SCAN": 1.44}}, {"form": "G", "N": {"height_A": -1.29, "neighbours_A": {"Si": [1.7, 1.74], "Co": [2.05, 2.06]}, "next_atom_beyond_those_A": 2.75, "Voronoi_volume_A3": 10.4, "Bader_charge_e": -2.04, "moment_muB": -0.01}, "atoms_between_sites": ["Co", "N"], "host_atoms_well_off_their_sites": 1, "over_the_lowest_form_eV": {"r²SCAN": 1.54}}, {"form": "H", "N": {"height_A": -1.23, "neighbours_A": {"Si": [1.72, 1.76, 1.84], "Co": [2.04]}, "next_atom_beyond_those_A": 2.64, "Voronoi_volume_A3": 10.6, "moment_muB": 0.01}, "atoms_between_sites": ["Co", "N"], "host_atoms_well_off_their_sites": 1, "over_the_lowest_form_eV": {"r²SCAN": 1.55}}], "main_hops": [{"hop": 1, "between_forms": ["E", "G"], "atoms_that_move_A": [["N", 1.38]], "N_at_the_top": {"height_A": -1.04, "neighbours_A": {"Si": [1.75, 2.03, 2.14], "Co": [1.94, 2.04]}, "next_atom_beyond_those_A": 2.46, "Voronoi_volume_A3": 9.0, "Bader_charge_e": -2.04}, "top_over_its_two_ends_eV": {"r²SCAN": [0.6, 0.46]}, "top_over_the_lowest_form_eV": {"r²SCAN": 2.0}}, {"hop": 2, "between_forms": ["D", "B"], "atoms_that_move_A": [["N", 1.85], ["Co", 0.98]], "N_at_the_top": {"height_A": -0.91, "neighbours_A": {"Si": [1.69, 1.73]}, "next_atom_beyond_those_A": 2.03, "Voronoi_volume_A3": 9.8, "Bader_charge_e": -2.18, "moment_muB": 0.02}, "top_over_its_two_ends_eV": {"r²SCAN": [0.75, 1.56]}, "top_over_the_lowest_form_eV": {"r²SCAN": 2.01}}, {"hop": 3, "between_forms": ["F", "H"], "atoms_that_move_A": [["Co", 1.73]], "Co_at_the_top": {"height_A": -2.36, "neighbours_A": {"Si": [2.17, 2.26, 2.34, 2.38, 2.43], "Co": [2.55, 2.56, 2.63]}, "next_atom_beyond_those_A": 2.85, "Voronoi_volume_A3": 12.6, "Bader_charge_e": -0.35, "moment_muB": 0.61}, "top_over_its_two_ends_eV": {"r²SCAN": [0.58, 0.48]}, "top_over_the_lowest_form_eV": {"r²SCAN": 2.02}}, {"hop": 4, "between_forms": ["D", "C"], "atoms_that_move_A": [["N", 1.87], ["Co", 1.62], ["Co", 0.82], ["Si", 0.8]], "N_at_the_top": {"height_A": -1.04, "neighbours_A": {"Si": [1.72, 1.73], "Co": [1.8]}, "next_atom_beyond_those_A": 2.47, "Voronoi_volume_A3": 10.3, "Bader_charge_e": -2.0, "moment_muB": -0.01}, "top_over_its_two_ends_eV": {"r²SCAN": [0.97, 1.27]}, "top_over_the_lowest_form_eV": {"r²SCAN": 2.23}}], "lowest_route_along_[-101]": {"hops_in_a_repeat": 10, "repeat_A": {"[-101]": 5.64, "[1-21]": 9.76}, "highest_hop": 4, "migration_barrier_eV": {"r²SCAN": 2.23, "PBEsol": 2.18, "RPBE": 1.92}}, "lowest_route_along_[1-21]": {"hops_in_a_repeat": 10, "repeat_A": {"[-101]": 5.64, "[1-21]": 9.76}, "highest_hop": 4, "migration_barrier_eV": {"r²SCAN": 2.23, "PBEsol": 2.18, "RPBE": 1.92}}}], "result": {"along [-101]": {"migration_barrier_eV": {"r²SCAN": 2.23, "PBEsol": 2.18, "RPBE": 1.92}}, "along [1-21]": {"migration_barrier_eV": {"r²SCAN": 2.23, "PBEsol": 2.18, "RPBE": 1.92}}, "log10_rates": {"about": "The common logarithm of (kT/h) exp(−E/kT), per second, with that migration barrier as E. The prefactor is assumed, and entropies and correlation are left out, so it may be off by a few powers of ten. It's for a defect that is already there.", "at_100_C": {"easiest direction": {"r²SCAN": -17.2, "PBEsol": -16.6, "RPBE": -13.0, "spread": 4.2}}, "at_400_C": {"easiest direction": {"r²SCAN": -3.5, "PBEsol": -3.2, "RPBE": -1.2, "spread": 2.3}}}}, "structures": {"of": "N as an interstitial, at the interface, relaxed in r²SCAN", "cell_A": [[11.2757, 0.0, 0.0], [-5.6379, 9.765, 0.0], [-1.1469, 0.1713, 22.6088]], "interface_at_z_A": 11.3, "symbols": "Si Si Si Si Si Si Si Si Si Co Co Co Co Co Co Co Co Co Si Si Si Si Si Si Si Si Si N N N N N N N N N N N N N Al Al Al Al Al Al Al Al Al Al Al Al Al Si Si Si Si Si Si Si Si Si Co Co Co Co Co Co Co Co Co Si Si Si Si Si Si Si Si Si Si Si Si Si Si Si Si Si Si Co Co Co Co Co Co Co Co Co Si Si Si Si Si Si Si Si Si Si Si Si Si Si Si Si Si Si Co Co Co Co Co Co Co Co Co Si Si Si Si Si Si Si Si Si N N N N N N N N N N N N N Al Al Al Al Al Al Al Al Al Al Al Al Al N N N N N N N N N N N N N Al Al Al Al Al Al Al Al Al Al Al Al Al N N N N N N N N N N N N N Al Al Al Al Al Al Al Al Al Al Al Al Al N", "lowest_form_A": [[-1.66, 1.29, 22.55], [-3.59, 4.56, 22.59], [-5.46, 7.83, 22.55], [2.06, 1.28, 22.57], [0.18, 4.5, 22.49], [-1.71, 7.85, 22.47], [5.85, 1.31, 22.58], [3.94, 4.51, 22.59], [2.11, 7.81, 22.47], [3.28, 9.76, 0.37], [6.97, 3.29, 0.58], [5.11, 6.55, 0.4], [1.34, 0.04, 0.41], [-0.55, 3.27, 0.43], [-2.42, 6.64, 0.38], [5.09, 0.06, 0.42], [3.14, 3.25, 0.44], [0.19, 6.72, 22.59], [8.86, 2.17, 1.31], [6.99, 5.48, 1.27], [5.12, 8.71, 1.32], [1.3, 2.18, 1.35], [-0.53, 5.49, 1.17], [-2.42, 8.76, 1.32], [5.07, 2.21, 1.34], [3.2, 5.46, 1.18], [1.36, 8.71, 1.2], [-2.8, 5.92, 19.61], [-0.65, 3.71, 19.62], [0.18, 6.71, 19.48], [1.49, 1.47, 19.69], [2.35, 4.53, 19.62], [3.19, 7.51, 19.62], [-2.01, 8.93, 19.64], [4.49, 2.23, 19.63], [5.42, 5.24, 19.62], [-5.02, 8.21, 19.68], [0.99, 9.7, 19.61], [7.56, 2.94, 19.61], [9.72, 0.72, 19.68], [-3.3, 7.63, 20.3], [-1.04, 5.48, 20.21], [-0.27, 8.39, 20.2], [1.12, 3.25, 20.29], [1.86, 6.28, 20.2], [2.72, 9.28, 20.29], [3.26, 0.92, 20.27], [4.09, 4.0, 20.19], [4.89, 6.96, 20.27], [0.18, 0.21, 20.4], [6.23, 1.71, 20.18], [7.14, 4.7, 20.18], [-1.97, 2.52, 20.27], [1.35, 0.02, 2.78], [-0.53, 3.25, 2.77], [-2.42, 6.56, 2.74], [5.09, 0.04, 2.77], [3.21, 3.25, 2.79], [1.35, 6.55, 2.7], [8.89, 0.01, 2.75], [6.97, 3.26, 2.84], [5.1, 6.54, 2.74], [5.13, 8.7, 3.57], [8.87, 2.15, 3.56], [6.97, 5.48, 3.53], [-2.42, 8.72, 3.59], [1.34, 2.16, 3.63], [-0.5, 5.46, 3.41], [1.35, 8.71, 3.45], [5.08, 2.17, 3.63], [3.19, 5.46, 3.44], [-0.53, 1.08, 4.4], [-2.39, 4.37, 4.15], [-4.28, 7.63, 4.38], [3.2, 1.08, 4.47], [1.35, 4.34, 4.3], [-0.52, 7.62, 4.25], [6.98, 1.09, 4.35], [5.08, 4.38, 4.27], [3.23, 7.63, 4.25], [-2.4, 8.69, 5.86], [1.35, 2.1, 5.92], [-0.49, 5.41, 5.69], [1.37, 8.72, 5.74], [5.08, 2.13, 5.9], [3.2, 5.45, 5.72], [5.16, 8.71, 5.86], [8.88, 2.1, 5.82], [6.95, 5.47, 5.78], [-4.25, 7.62, 6.81], [-0.56, 1.04, 6.8], [-2.4, 4.33, 6.38], [-0.44, 7.56, 6.54], [3.18, 1.0, 6.93], [1.36, 4.35, 6.65], [3.23, 7.64, 6.52], [7.03, 1.07, 6.78], [5.05, 4.39, 6.59], [-4.36, 9.75, 7.75], [-0.57, 3.28, 7.16], [-2.35, 6.44, 7.07], [-0.5, 9.71, 7.29], [3.2, 3.22, 7.28], [1.39, 6.51, 7.17], [3.23, 9.69, 7.46], [7.0, 3.3, 7.08], [5.07, 6.55, 7.17], [-0.92, 7.56, 8.74], [2.87, 0.78, 10.62], [1.6, 4.35, 8.94], [3.16, 7.43, 8.71], [6.96, 0.55, 9.03], [5.21, 3.78, 8.78], [-4.75, 7.52, 9.04], [-0.64, 1.12, 9.07], [-2.46, 4.27, 8.67], [-2.8, 6.41, 9.24], [-4.93, 9.59, 10.29], [-0.47, 3.47, 9.36], [2.17, 6.18, 10.19], [-1.08, 9.7, 9.45], [3.42, 2.52, 9.43], [4.85, 5.96, 9.34], [2.75, 9.04, 10.24], [7.15, 2.82, 9.24], [-2.99, 8.21, 10.48], [1.2, 2.46, 10.41], [-0.97, 5.5, 10.32], [0.44, 8.49, 10.55], [5.49, 1.84, 10.35], [3.63, 4.44, 10.49], [4.74, 7.81, 10.59], [9.02, 2.33, 10.3], [6.92, 4.97, 10.18], [-3.16, 7.81, 12.26], [-1.1, 5.46, 12.14], [-0.12, 8.51, 12.27], [1.07, 3.09, 12.16], [1.92, 6.22, 12.29], [2.75, 9.29, 12.28], [3.17, 0.96, 12.39], [3.99, 4.09, 12.23], [4.93, 7.16, 12.27], [0.2, 0.22, 12.31], [6.04, 1.79, 12.13], [7.04, 4.84, 12.04], [9.19, 2.44, 12.1], [-2.85, 6.0, 12.68], [-0.7, 3.66, 12.64], [0.22, 6.71, 12.78], [1.43, 1.42, 12.94], [2.24, 4.5, 12.82], [3.13, 7.54, 12.81], [-1.87, 9.02, 12.88], [4.39, 2.32, 12.84], [5.32, 5.36, 12.73], [-4.96, 8.31, 12.84], [1.08, 9.85, 12.82], [7.43, 3.03, 12.62], [9.73, 0.69, 12.74], [-2.87, 5.98, 14.59], [-0.7, 3.71, 14.57], [0.15, 6.74, 14.67], [1.46, 1.48, 14.79], [2.3, 4.46, 14.7], [3.2, 7.51, 14.71], [-1.96, 9.0, 14.73], [4.48, 2.27, 14.71], [5.36, 5.27, 14.63], [-5.0, 8.24, 14.72], [1.03, 9.8, 14.7], [7.51, 3.0, 14.56], [9.72, 0.74, 14.66], [-3.28, 7.72, 15.27], [-1.14, 5.46, 15.19], [-0.24, 8.5, 15.27], [1.01, 3.23, 15.29], [1.91, 6.24, 15.23], [2.78, 9.28, 15.26], [3.21, 0.98, 15.32], [4.06, 4.02, 15.27], [4.94, 7.02, 15.27], [0.16, 0.22, 15.31], [6.23, 1.77, 15.26], [7.1, 4.75, 15.21], [-2.02, 2.49, 15.21], [-3.29, 7.71, 17.16], [-1.13, 5.45, 17.08], [-0.26, 8.49, 17.14], [1.04, 3.23, 17.18], [1.92, 6.24, 17.12], [2.77, 9.26, 17.15], [3.21, 0.97, 17.2], [4.08, 4.0, 17.16], [4.94, 7.0, 17.16], [0.17, 0.22, 17.2], [6.24, 1.74, 17.15], [7.12, 4.72, 17.11], [-2.0, 2.48, 17.12], [-2.84, 5.96, 17.72], [-0.69, 3.72, 17.73], [0.17, 6.72, 17.63], [1.47, 1.47, 17.79], [2.33, 4.5, 17.73], [3.2, 7.51, 17.72], [-2.0, 8.96, 17.74], [4.5, 2.24, 17.74], [5.39, 5.25, 17.73], [-5.03, 8.23, 17.78], [1.03, 9.73, 17.72], [7.56, 2.97, 17.72], [9.71, 0.73, 17.77], [0.23, 6.8, 10.02]], "top_of_the_easiest_route_A": [[-1.66, 1.29, 22.55], [-3.59, 4.56, 22.59], [-5.46, 7.83, 22.55], [2.06, 1.28, 22.57], [0.18, 4.5, 22.49], [-1.71, 7.85, 22.47], [5.85, 1.31, 22.58], [3.94, 4.51, 22.59], [2.11, 7.81, 22.47], [3.28, 9.76, 0.37], [6.97, 3.29, 0.58], [5.11, 6.55, 0.4], [1.34, 0.04, 0.41], [-0.55, 3.27, 0.43], [-2.42, 6.64, 0.38], [5.09, 0.06, 0.42], [3.14, 3.25, 0.44], [0.19, 6.72, 22.59], [8.86, 2.17, 1.31], [6.99, 5.48, 1.27], [5.12, 8.71, 1.32], [1.3, 2.18, 1.35], [-0.53, 5.49, 1.17], [-2.42, 8.76, 1.32], [5.07, 2.21, 1.34], [3.2, 5.46, 1.18], [1.36, 8.71, 1.2], [-2.8, 5.92, 19.61], [-0.65, 3.71, 19.62], [0.18, 6.71, 19.48], [1.49, 1.47, 19.69], [2.35, 4.53, 19.62], [3.19, 7.51, 19.62], [-2.01, 8.93, 19.64], [4.49, 2.23, 19.63], [5.42, 5.24, 19.62], [-5.02, 8.21, 19.68], [0.99, 9.7, 19.61], [7.56, 2.94, 19.61], [9.72, 0.72, 19.68], [-3.3, 7.63, 20.3], [-1.04, 5.48, 20.21], [-0.27, 8.39, 20.2], [1.12, 3.25, 20.29], [1.86, 6.28, 20.2], [2.72, 9.28, 20.29], [3.26, 0.92, 20.27], [4.09, 4.0, 20.19], [4.89, 6.96, 20.27], [0.18, 0.21, 20.4], [6.23, 1.71, 20.18], [7.14, 4.7, 20.18], [-1.97, 2.52, 20.27], [1.32, 0.02, 2.79], [-0.53, 3.24, 2.77], [-2.42, 6.56, 2.74], [5.08, 0.03, 2.77], [3.19, 3.23, 2.8], [1.35, 6.53, 2.7], [8.87, 0.0, 2.74], [6.96, 3.25, 2.84], [5.08, 6.53, 2.75], [5.09, 8.69, 3.58], [8.87, 2.14, 3.55], [6.97, 5.47, 3.51], [-2.44, 8.72, 3.58], [1.31, 2.15, 3.66], [-0.5, 5.45, 3.42], [1.34, 8.69, 3.44], [5.07, 2.15, 3.62], [3.18, 5.42, 3.46], [-0.56, 1.05, 4.44], [-2.4, 4.37, 4.11], [-4.32, 7.62, 4.35], [3.18, 1.09, 4.46], [1.33, 4.33, 4.34], [-0.54, 7.61, 4.23], [6.98, 1.06, 4.34], [5.08, 4.36, 4.27], [3.19, 7.58, 4.29], [-2.48, 8.71, 5.86], [1.3, 2.08, 5.97], [-0.49, 5.43, 5.71], [1.32, 8.65, 5.75], [5.1, 2.11, 5.88], [3.17, 5.37, 5.75], [5.05, 8.67, 5.87], [8.86, 2.07, 5.8], [6.96, 5.46, 5.74], [-4.33, 7.63, 6.73], [-0.67, 0.98, 6.9], [-2.4, 4.33, 6.32], [-0.56, 7.6, 6.49], [3.16, 1.04, 6.89], [1.33, 4.35, 6.75], [3.13, 7.5, 6.57], [7.03, 1.02, 6.74], [5.12, 4.36, 6.59], [-4.39, 9.8, 7.69], [-0.6, 3.22, 7.14], [-2.41, 6.45, 7.05], [-0.54, 9.72, 7.27], [3.25, 3.23, 7.24], [1.2, 6.53, 7.36], [3.1, 9.5, 7.46], [7.08, 3.26, 7.05], [5.02, 6.52, 7.13], [-0.88, 7.58, 8.73], [2.82, 0.84, 10.58], [2.08, 4.47, 9.01], [3.14, 7.11, 8.84], [6.93, 0.54, 8.99], [5.39, 3.7, 8.72], [-4.65, 7.71, 8.96], [-1.04, 0.46, 9.17], [-2.36, 4.32, 8.6], [-2.85, 6.41, 9.27], [-4.88, 9.57, 10.24], [-0.06, 4.14, 9.08], [1.03, 6.51, 9.69], [-1.08, 9.75, 9.45], [3.55, 2.55, 9.41], [5.24, 5.91, 9.27], [2.78, 8.92, 10.12], [7.37, 2.81, 9.26], [-2.93, 8.25, 10.47], [1.22, 2.72, 10.48], [-1.01, 5.69, 10.32], [0.45, 8.53, 10.49], [5.6, 1.87, 10.36], [3.98, 4.46, 10.47], [4.81, 7.76, 10.52], [9.17, 2.26, 10.39], [7.08, 4.86, 10.26], [-3.14, 7.84, 12.24], [-1.1, 5.48, 12.11], [-0.12, 8.53, 12.23], [1.18, 3.18, 12.22], [1.93, 6.25, 12.28], [2.76, 9.27, 12.23], [3.18, 1.0, 12.36], [4.08, 4.15, 12.23], [4.97, 7.18, 12.23], [0.22, 0.27, 12.27], [6.08, 1.8, 12.15], [7.1, 4.81, 12.1], [9.17, 2.4, 12.19], [-2.82, 6.03, 12.7], [-0.67, 3.65, 12.6], [0.25, 6.73, 12.76], [1.46, 1.45, 12.93], [2.32, 4.57, 12.82], [3.15, 7.54, 12.78], [-1.85, 9.06, 12.86], [4.42, 2.34, 12.83], [5.4, 5.4, 12.76], [-4.94, 8.35, 12.81], [1.1, 9.84, 12.8], [7.46, 3.01, 12.7], [9.74, 0.66, 12.76], [-2.85, 6.0, 14.6], [-0.68, 3.72, 14.55], [0.16, 6.75, 14.66], [1.48, 1.49, 14.78], [2.35, 4.49, 14.7], [3.23, 7.52, 14.69], [-1.95, 9.02, 14.72], [4.5, 2.29, 14.7], [5.39, 5.29, 14.65], [-4.98, 8.26, 14.7], [1.05, 9.8, 14.68], [7.53, 3.01, 14.61], [9.74, 0.74, 14.67], [-3.26, 7.75, 15.26], [-1.12, 5.47, 15.19], [-0.23, 8.51, 15.26], [1.04, 3.25, 15.28], [1.92, 6.26, 15.22], [2.79, 9.27, 15.26], [3.22, 1.0, 15.31], [4.08, 4.04, 15.28], [4.96, 7.04, 15.27], [0.18, 0.23, 15.3], [6.24, 1.78, 15.27], [7.12, 4.76, 15.23], [-1.99, 2.49, 15.2], [-3.28, 7.72, 17.16], [-1.12, 5.46, 17.08], [-0.26, 8.5, 17.13], [1.05, 3.24, 17.17], [1.93, 6.25, 17.11], [2.78, 9.27, 17.16], [3.22, 0.98, 17.19], [4.09, 4.01, 17.17], [4.96, 7.01, 17.16], [0.18, 0.22, 17.2], [6.24, 1.74, 17.16], [7.13, 4.73, 17.13], [-1.98, 2.48, 17.12], [-2.83, 5.97, 17.72], [-0.68, 3.73, 17.73], [0.18, 6.73, 17.63], [1.48, 1.48, 17.78], [2.34, 4.51, 17.73], [3.21, 7.51, 17.72], [-1.99, 8.97, 17.74], [4.5, 2.24, 17.74], [5.4, 5.26, 17.73], [-5.01, 8.24, 17.78], [1.04, 9.74, 17.73], [7.57, 2.98, 17.72], [9.72, 0.73, 17.77], [-0.48, 2.85, 10.26]]}, "notes_on_the_results": {"doubts": ["For N as an interstitial, at the interface: its lowest form also has Co of the clean cell over 0.7 Å from any site, as when the guest pushes an atom aside or takes its place, or the other material flexes.", "For N as an interstitial, at the interface: the final single point at its highest point along [-101] is magnetic, which lowers it by 0.10 eV in r²SCAN, and it wasn't relaxed in that state.", "For N as an interstitial, at the interface: the final single point at its highest point along [1-21] is magnetic, which lowers it by 0.10 eV in r²SCAN, and it wasn't relaxed in that state."]}, "run_times": ["search for forms and paths on the learned potential PET-MAD (213 atoms): 26,464 s on 16 vCPUs (AMD EPYC).", "r²SCAN relaxations of forms, paths and saddles in the DFT code, 18 runs (213 atoms): 10 to 144 s each on one H100.", "force constants on the learned potential PET-MAD, from which DFT's optimiser starts, 12 runs (213 atoms): 75 to 617 s each on 8 vCPUs (AMD EPYC, AMD EPYC 9755, Intel Xeon).", "search for forms and paths on the learned potential PET-MAD, 14 runs (213 atoms): 4 to 5,431 s each on 8 vCPUs (AMD EPYC, AMD EPYC 9755, Intel Xeon).", "r²SCAN single point, with a search for lower electronic states, in the DFT code, 12 runs (213 atoms): 58 to 116 s each on one H100.", "PBEsol stresses of the perfect crystal, for its lattice, in the DFT code (3 atoms): 6 s on 16 vCPUs (AMD EPYC).", "PBEsol single point, with a search for lower electronic states, in the DFT code, 2 runs (213 atoms): 26 to 30 s each on one H100.", "RPBE stresses of the perfect crystal, for its lattice, in the DFT code (3 atoms): 6 s on 16 vCPUs (AMD EPYC).", "RPBE single point, with a search for lower electronic states, in the DFT code, 2 runs (213 atoms): 30 to 40 s each on one H100.", "r²SCAN single point, with a search for lower electronic states, in the DFT code (212 atoms): 70 s on one H200.", "PBEsol single point, with a search for lower electronic states, in the DFT code (212 atoms): 24 s on one H200.", "RPBE single point, with a search for lower electronic states, in the DFT code (212 atoms): 23 s on one H200.", "r²SCAN single point, with a search for lower electronic states, in the DFT code (96 atoms): 340 s on 8 vCPUs (AMD EPYC).", "PBEsol single point, with a search for lower electronic states, in the DFT code (96 atoms): 219 s on 8 vCPUs (AMD EPYC).", "RPBE single point, with a search for lower electronic states, in the DFT code (96 atoms): 174 s on 8 vCPUs (AMD EPYC)."]}